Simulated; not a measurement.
{"formula": "HgGa2Se4", "space_group": "I-4", "property": "the gap, split-off energies, and Rashba and valley splittings of an insulator", "method": {"name": "a study of the band edges with spin–orbit coupling, starting from the crystal as relaxed in r²SCAN+rVV10", "program": "dft", "settings": {"functional": "r2SCAN"}, "run_in": "r²SCAN with spin–orbit coupling", "as_run": ["The DFT code calculated the crystal again in r²SCAN with spin–orbit coupling, self-consistently and with no atom moved."], "in_general": "The DFT code finds the band edges self-consistently with spin–orbit coupling, on the ground state's structure. A Rashba or other linear coefficient is half the slope at which the spins' branches part, from where time reversal joins them. In r²SCAN, split-off energies lie typically 5% under the measurements in Carrier and Wei (arXiv:cond-mat/0403409). One giant Rashba splitting matches Sakano's photoemission (arXiv:1205.3005). The gaps are too narrow. The DFT code gives the levels and spins. Our own scripts take their differences and slopes, and take the crystal field out of a split-off energy by Hopfield's model."}, "notes": ["The DFT code calculated the crystal again in r²SCAN with spin–orbit coupling, self-consistently and with no atom moved."], "values": {"band_gap_with_spin–orbit_coupling_in_r²SCAN_in_eV": 1.32, "split-off_energy_of_the_valence_edge_in_r²SCAN_in_eV": 0.379, "spin_splitting_at_the_valence_edge_in_r²SCAN_in_meV": 0, "linear_coefficient_of_the_valence_edge's_spin_splitting_in_r²SCAN_in_eV_Å": 0.11, "share_of_Rashba's_pattern_in_the_valence_edge's_spins_in_r²SCAN_in_%": 0, "share_of_the_valence_edge's_spins_on_one_axis_in_r²SCAN_in_%": null, "overall_share_of_the_valence_edge's_spins_on_one_axis_in_r²SCAN_in_%": null, "split-off_energy_of_the_conduction_edge_in_r²SCAN_in_eV": null, "spin_splitting_at_the_conduction_edge_in_r²SCAN_in_meV": 0, "linear_coefficient_of_the_conduction_edge's_spin_splitting_in_r²SCAN_in_eV_Å": 0.01, "share_of_Rashba's_pattern_in_the_conduction_edge's_spins_in_r²SCAN_in_%": 0, "share_of_the_conduction_edge's_spins_on_one_axis_in_r²SCAN_in_%": null, "overall_share_of_the_conduction_edge's_spins_on_one_axis_in_r²SCAN_in_%": null, "valley_splitting_of_the_valence_edge_in_r²SCAN_in_meV": 0}, "structure": {"cell": {"a": 5.756, "c": 10.782}, "sites": [["Hg", "2a", 0, 0, 0], ["Ga", "2b", 0, 0, 0.5], ["Ga", "2c", 0, 0.5, 0.25], ["Se", "8g", 0.2227, 0.24, 0.64]], "relaxed_in": "r²SCAN+rVV10", "starting_structure": "a calculated one from the Materials Project"}, "notes_on_the_results": {"notes": ["Band gap with the coupling: 1.32 eV, direct, at Γ, against 1.44 eV without it.", "Without the coupling, the valence edge at Γ has three levels within 217 meV. With it, the second pair of levels there lies 115 meV lower than the first, and the third 483 meV lower. That fits one threefold level which the crystal field has split, with a split-off energy of 379 meV, though the levels' orbitals weren't examined.", "Without the coupling, the conduction edge isn't a threefold level that lies clear of the other bands, so it gets no split-off energy.", "Spins at the valence edge: the band's two branches lie within 1 meV of each other. Near Γ they part by 2αk, with a linear coefficient α of 0.11 eV Å across [0 0 1] and next to nothing along it. The two branches carry next to no spin.", "Spins at the conduction edge: the band's two branches lie within 1 meV of each other. Near Γ they have no splitting that is linear in k, or one with a coefficient under 0.05 eV Å."]}, "run_times": {"this_calculation": ["r²SCAN single point, 2 runs (7 atoms): 8 s (4×4×4 k-mesh) and 13 s (245 k-points) on 4 vCPUs (Intel Xeon).", "r²SCAN single point with band energies, 2 runs (7 atoms, 4×4×4 k-mesh): 7 s (bands at 3 k-points) and 16 s (bands at 62 k-points) on 4 vCPUs (Intel Xeon).", "r²SCAN+SOC single point with band energies (7 atoms, 4×4×4 k-mesh, with a search for the band edges over many further k-points): 13 s on 16 vCPUs (AMD EPYC).", "Together these used 6.4 vCPU-minutes."]}}